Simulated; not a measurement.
{"formula": "Mg3CdTe4", "space_group": "P-43m", "property": "point defect", "of": {"defect": "Li on Mg's site"}, "method": {"name": "HSE06 supercell at one k-point, with the atoms relaxed from where r²SCAN+rVV10 left them after a search in PBEsol, and corrected for its size, with r²SCAN+rVV10's changes of energy in a larger supercell of 96 atoms", "program": "VASP 6.6.1, with our DFT code for the band gap and the permittivities, and pydefect 0.10.1 for the correction", "known_error": "Only two deep acceptors' levels were checked, which were 0.06 and 0.13 eV deeper than measured; it binds localised holes less deeply than our study in r²SCAN, by up to 2 eV in the widest gaps; those tests had no larger supercell and no relaxation in the hybrid."}, "notes": ["Charges from +3 to −1 were calculated, in a supercell of 48 atoms whose images lie 11.2 Å apart. There, at one mean-value k-point, away from Γ, VASP relaxed 16 defect structures with PBEsol, and then, with r²SCAN+rVV10, the best at each charge that the defect held. A relaxation stops, often at its first step in the second functional, once it is predicted to gain under 4 meV more in the first or 8 meV in the second, and that gain is counted. One that runs out of steps may have up to 50 meV left. The size correction (after Kumagai and Oba) uses a static permittivity of 7.9.", "This Li has no valence electron left to give once the defect's charge is −1, so at +1 the further holes are on the host's atoms, some of which may have formed a new bond. Only the nearest neighbours are listed, so longer bonds may be left out.", "The remaining notes are on the crystal's structure and ground state.", "The gap in r²SCAN+rVV10 is typically 20 to 30% too narrow, by our tests.", "With spin–orbit coupling a gap in r²SCAN+rVV10 is usually too narrow, so it needn't be nearer the real one than the gap without."], "caution": "Some of these results are doubtful; see the notes after them.", "structure": {"cell": {"a": 6.458}, "sites": [["Mg", "3c", 0, 0.5, 0.5], ["Cd", "1a", 0, 0, 0], ["Te", "4e", 0.253, 0.253, 0.253]], "relaxed_in": "r²SCAN+rVV10", "starting_structure": "an ordered model of a disordered alloy, made by putting other elements into a structure from the Materials Project or the Crystallography Open Database and relaxing it with the learned potential PET-OMat"}, "values": {"host_band_gap_eV": 2.75, "stable_charges": null, "transition_levels": [{"charges": "+1/-1", "above_valence_band_eV": null, "below_conduction_band_eV": null}]}, "ground_state": {"method": "r²SCAN+rVV10", "program": "our DFT code", "energy_above_hull_meV_per_atom": 2, "magnetic_order": "none"}, "notes_on_the_results": {"notes": ["VASP then relaxed the perfect cell and four of the defect's structures in HSE06, on the same lattice but without dispersion forces. The perfect cell's atoms hardly moved. The valence-band top is the perfect cell's highest level, moved by r²SCAN's step from its k-point to the true top, and the gap of 2.8 eV is HSE06's by our DFT code. These values leave out spin–orbit coupling, which narrows the ground state's gap by 0.26 eV.", "With r²SCAN+rVV10, VASP also relaxed the states that are stable or nearly so in a larger supercell, of 96 atoms whose images lie 15.8 Å apart, and corrected them likewise. That changed their energies by −0.06 eV at +1, −0.02 eV at 0 and −0.01 eV at −1. HSE06 wasn't run in that cell, and its energies at those charges are given the same changes.", "As the Fermi level rises through the gap, the defect's charge seems to go from +1 to −1. (+1/−1) isn't settled: at a charge of 0, the study in r²SCAN, with self-interaction taken out, traps its hole, and the hybrid binds it less than that study does, and by under 0.6 eV if at all, starting from a structure from that study. Whatever that state's energy, the charges +1 and −1 cross 0.45 eV above the valence-band top and 2.31 eV below the conduction-band bottom, so the acceptor level is at least that deep. The charge of +1 may not be stable at all, since the state at a charge of 0 may lie lower.", "Counting from the valence-band top, the study from r²SCAN+rVV10's energies, in the same gap, has (+1/0) unsettled at 0.01 eV; (0/−1) at 0.58 eV. That study's energy at a charge of 0 isn't plain r²SCAN's, whose self-interaction tends to spread a carrier. The trapped hole's energy is taken from its orbital, as calculated in the same structure without that carrier.", "At a charge of −1, it has 4 Te at 2.72 Å, where Mg had 4 Te at 2.79 Å. At a charge of +1, it has 4 Te at 2.61 to 2.80 Å, where Mg had 4 Te at 2.79 Å, and lies 0.5 Å off the site, and 2 Te atoms have moved 0.9 Å off their sites.", "The defect's own relaxation in HSE06 gained 0.02 eV at +1 and 0.00 eV at −1. With self-interaction taken out, the study in r²SCAN traps a hole 0.58 eV from the valence-band top, at a charge of 0. Methods can differ by half an eV or more on such a carrier, even on one structure.", "These further numbers aren't settled. A state at a charge of 0 isn't counted, since a carrier is bound less than in r²SCAN with its self-interaction taken out. If it is counted, then by HSE06's own states, at +1, 0 and −1, the metastable (0/−1) lies 0.23 eV above the valence-band top.", "HSE06 often makes so wide a gap too narrow, by a few tenths of an eV or, in the widest, by over 2 eV, so levels may lie further from one edge or both than is given, and one just inside the true gap may be missed."]}, "run_times": {"this_property": ["Our DFT code, r²SCAN single point, 2 runs (8 atoms): 12 s (32 k-points) and 12 s (128 k-points) on 4 vCPUs (Intel Xeon).", "Our DFT code, r²SCAN single point with band energies, 3 runs (8 atoms): from 7 s (5×5×5 k-mesh, bands at 4 k-points) to 13 s (32 k-points, bands at 19 k-points) on 4 vCPUs (Intel Xeon), summing to 28 s.", "Our DFT code, HSE06 single point (8 atoms, 32 k-points): 16 s on 16 vCPUs (AMD EPYC).", "Our DFT code, r²SCAN DFPT Γ-point phonons, permittivity and Born charges with their ground state (8 atoms, 54 k-points, further k-points of its own for the field's response): 99 s on 4 vCPUs (Intel Xeon 6975P-C).", "pydefect, finite-size charge corrections, 23 runs: 2 to 3 s each on 4 vCPUs, summing to 47 s.", "Its runs, timed or not, include those on the perfect crystal, and the semilocal search for the defect's structures."]}}